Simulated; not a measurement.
{"formula": "Rb3Be2F8", "space_group": "R-3m", "property": "magnetic ground state among collinear orders", "method": {"name": "r²SCAN", "program": "dft", "known_error": "On oxides and halides that come out as metals without a U in our tests, it told rightly whether a magnet has a net moment or is an antiferromagnet in 25 of 44, and gave moments to 32 of 38 that have no magnetic order. Its competing phases and elements may have used any of our builds. Put on one zero, their energies agreed within 0.13 meV per atom in nine of ten, but about one magnetic run in fifty ended in another state."}, "notes": ["The moments are spins alone, and a site's is that within a sphere whose radius is about 0.4 of its atom's shortest bond.", "A label such as F1 counts that element's sites, in the structure's order.", "r²SCAN can give a metal moments that are too large, or that the real one lacks, and can choose the wrong order."], "caution": "Some of these results are doubtful; see the notes after them.", "structure": {"cell": {"a": 5.752, "c": 21.385}, "sites": [["Rb", "3a", 0, 0, 0], ["Rb", "6c", 0, 0, 0.2069], ["Be", "6c", 0, 0, 0.4123], ["F", "6c", 0, 0, 0.3397], ["F", "18h", 0.1473, 0.8527, 0.5653]], "relaxed_in": "r²SCAN", "starting_structure": "a calculated one from the Alexandria database"}, "values": {"magnetic_order": "ferromagnetic", "kind_of_order_is_decided_in_this_method": false, "net_moment_μB_per_formula_unit": 1.0, "magnetisation_T": 0.057, "site_moments_μB": {"F1": 0.16, "F2": 0.09}, "spin_polarisation_at_fermi_level_percent": -100, "whole_band_gap_of_the_insulating_spin_eV": 8.57, "list_of_orders": [{"order": "parallel spins", "energy_meV_per_magnetic_atom": 0}, {"order": "spins opposed in 2/3 of the F1–F1 pairs at 3.33 Å and none at 6.86 Å", "energy_meV_per_magnetic_atom": 1.2}, {"order": "spins opposed in 1/3 of the F1–F1 pairs at 3.33 Å and none at 6.86 Å", "energy_meV_per_magnetic_atom": 1.2}, {"order": "spins opposed in none of the F1–F1 pairs at 3.33 Å and half at 6.86 Å", "energy_meV_per_magnetic_atom": 2.1}, {"order": "spins opposed in all of the F1–F1 pairs at 3.33 Å and all at 6.86 Å", "energy_meV_per_magnetic_atom": 7.0}]}, "ground_state": {"method": "r²SCAN", "program": "dft", "energy_above_hull_meV_per_atom": 48}, "notes_on_the_results": {"notes": ["By their coarse meshes of k-points, the list's energies can be several meV off.", "The polarisation is averaged over about 0.1 eV, and is negative since it favours the minority spin.", "The magnetic order is undecided, since the lowest states are too close to rank with confidence. One of them has opposed spins and no net moment, and the values are for another.", "No state is clearly lower than this one, of those found from ten collinear starts. The list's distances and energies, per F, are from rougher runs with fewer k-points, on the structure relaxed from parallel spins. With the full k-points, and relaxed only where that promised a gain, the best other state (spins opposed in 1/3 of the pairs at 3.33 Å and none at 6.86 Å) lies 1.2 meV per F higher. The list leaves out further states, from +4.2 up. One rougher run, whose opposed spins are slight within the atomic spheres, ended 2.5 meV per F above parallel spins, and isn't counted among the other states.", "It is a half-metal, with its gap in the majority spin. The crystal's carriers and moments are those of holes in its anions' p bands. A functional without exact exchange spreads such holes too far, and so can a hybrid on the same symmetric structure. A real crystal would probably trap them, on single anions or in bonds between two, and not be a magnetic metal."]}}